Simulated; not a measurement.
{"material": "amorphous Sb₁₀Ge₇Te₇₀S₁₃", "family": "selector and phase-change alloys", "design": {"base": "Te", "second": "S", "second_percent": 13, "third": "Sb", "third_percent": 10, "fourth": "Ge", "fourth_percent": 7}, "nominal_atomic_percent": {"Ge": 7.0, "S": 13.0, "Sb": 10.0, "Te": 70.0}, "method": "One cell of this glass, which learned potentials quenched from the melt and DFT then relaxed. One cell's values scatter about the glass's. The melts were cooled under a load, which was chosen to bring six trial glasses near their measured densities. So fast a quench leaves more disorder than a real glass has, and the composition may really crystallise or unmix. VASP then calculated the cells in r²SCAN+rVV10 at one k-point, without spin. A cell counts as relaxed if no force is over 0.15 eV/Å. A learned potential proposes how the ions follow a strain or a field, and directions in which it slides are pinned. That can leave one cell's modulus a fifth too high. The moduli are Voigt's averages, an upper bound. Neighbours are counted within 0.4 Å of the sum of their covalent radii but not across four-membered rings, and their means are over the atoms. The mean bond length averages each kind of bond's median. The formation energy is from the elements' crystals and molecules, whose runs had their own cutoff and k-meshes, with no correction. The electrons' responses are plain r²SCAN's. The spectrum is of independent electrons on a finer mesh, with the empty bands raised by HSE06's shift. Tauc's line is fitted where α is 100,000 to 400,000 per cm. The index is at 1550 nm, from that spectrum alone. The index leaves out the defects' absorption, below the Tauc gap or under 0.25 eV in r²SCAN. A nearly gapless cell's index can be a fifth from the others'.", "check_against_measurements": {"summary": "Against measurements on chalcogenide films and glasses, this method's mean error, and its root-mean-square error in a change, were: density 3% low and 4% (32 cases, and 1 with no value); Young's modulus 14% low and 20% (32 cases); index 7% high and 11% (18 cases); dielectric constant κ 4% high and 24% (8 cases, and 2 with no value); Tauc gap 22% low and 29% (27 cases). Over amorphous materials of all sorts, they were 1% high and 2% for 50 bond lengths, and 1% high and 13% for 53 coordination numbers. Between like materials the Tauc gap did no better than predicting no change. There were too few cases to judge dielectric constant κ. No formation energy or thermal conductivity was compared.", "properties": {"density": {"bar": "met", "least_change_taken_as_resolved": "10%"}, "Young's modulus": {"bar": "missed, with an error in a change of 20%, against a bar of 13% and 44% for predicting no change", "least_change_taken_as_resolved": "22%"}, "refractive index": {"bar": "missed, with an error in a change of 11%, against a bar of 3.5% and 22% for predicting no change", "least_change_taken_as_resolved": "13%"}, "mean bond length": {"bar": "missed, with an error in a change of 2.7% among films, against a bar of 2% and 22% for predicting no change", "least_change_taken_as_resolved": "4%"}, "mean coordination number": {"bar": "missed, with an error in a change of 13% (15% among films), against a bar of 10% and 69% for predicting no change", "least_change_taken_as_resolved": "17%"}}, "failed": {"Tauc gap, between like materials": "an error in a change of 29%, against a bar of 9% and 24% for predicting no change"}}, "atoms_in_the_cell": {"Ge": 7, "S": 13, "Sb": 10, "Te": 70}, "density_g_per_cm3": 5.383, "youngs_modulus_gpa": 16.986, "mean_coordination": 2.36, "mean_bond_length_angstrom": 2.717, "formation_energy_ev_per_atom": 0.031, "bulk_modulus_gpa": 15.758, "shear_modulus_gpa": 6.432, "failures": [], "structure_from_the_learned_potential": {"cubic_cell_side_angstrom": 14.865, "positions_angstrom": {"Ge": [[12.743, 3.458, 13.821], [13.047, 12.44, 2.611], [11.847, 14.813, 4.63], [9.268, 9.081, 3.139], [6.584, 7.715, 11.496], [7.201, 4.326, 11.942], [1.2, 6.347, 11.953]], "S": [[13.893, 6.685, 12.37], [11.527, 13.662, 1.523], [11.901, 0.791, 6.706], [12.517, 12.691, 4.789], [9.416, 11.287, 3.191], [13.769, 4.18, 0.795], [9.645, 0.15, 4.224], [11.978, 7.253, 0.323], [7.455, 6.322, 13.013], [12.698, 10.443, 1.738], [14.417, 3.182, 12.291], [1.148, 5.468, 9.917], [5.205, 3.572, 12.591]], "Sb": [[5.381, 1.602, 14.08], [13.734, 4.506, 10.227], [3.005, 14.522, 8.399], [9.525, 1.328, 6.411], [10.483, 11.448, 0.918], [14.84, 14.495, 10.991], [12.096, 5.909, 2.571], [14.397, 6.641, 0.017], [0.929, 1.526, 4.491], [1.846, 5.545, 2.973]], "Te": [[0.708, 13.055, 2.417], [14.021, 8.508, 9.025], [2.832, 9.776, 0.825], [2.514, 12.967, 10.736], [2.356, 0.338, 13.226], [7.538, 5.524, 1.854], [12.106, 1.242, 11.066], [9.006, 8.451, 0.591], [7.905, 13.123, 14.401], [5.221, 13.224, 1.196], [4.251, 10.726, 9.368], [5.625, 9.843, 12.724], [1.649, 10.537, 3.326], [13.008, 10.062, 7.005], [14.53, 7.354, 3.084], [6.327, 9.141, 1.163], [3.209, 12.593, 14.39], [6.257, 14.659, 12.022], [11.016, 7.77, 4.459], [2.189, 2.149, 9.55], [4.694, 6.592, 10.115], [0.351, 13.838, 7.11], [11.839, 1.002, 13.905], [4.143, 3.749, 7.311], [11.526, 12.404, 12.705], [7.413, 12.412, 8.797], [5.804, 8.541, 8.001], [9.519, 3.776, 2.523], [10.17, 12.704, 8.522], [1.219, 10.804, 6.501], [9.681, 0.382, 10.081], [10.609, 4.966, 13.578], [13.585, 12.813, 9.081], [3.88, 1.444, 5.581], [10.544, 8.18, 11.834], [10.032, 3.894, 8.997], [5.837, 4.785, 5.305], [2.346, 8.687, 11.883], [9.774, 4.062, 5.343], [5.454, 1.195, 9.726], [9.105, 2.744, 12.704], [12.383, 10.037, 11.124], [7.521, 6.546, 6.519], [7.867, 1.485, 0.68], [3.304, 7.581, 4.332], [6.813, 8.594, 3.999], [0.471, 0.958, 0.327], [13.121, 1.503, 2.973], [2.095, 4.739, 13.855], [14.169, 12.922, 13.235], [0.881, 4.24, 5.41], [3.96, 13.502, 4.022], [7.182, 10.564, 6.315], [10.654, 6.558, 8.213], [14.458, 2.335, 8.502], [6.698, 13.504, 4.385], [8.451, 8.664, 9.911], [1.834, 7.966, 6.656], [10.177, 10.061, 6.985], [5.124, 3.972, 1.829], [2.416, 1.854, 2.114], [8.069, 11.18, 12.427], [0.658, 9.587, 13.929], [12.743, 4.102, 5.182], [6.382, 1.665, 3.052], [6.385, 14.529, 7.184], [7.349, 4.704, 9.342], [3.883, 11.652, 6.763], [13.184, 6.102, 7.272], [3.816, 6.478, 0.272]]}}, "structure_relaxed_by_dft": {"cubic_cell_side_angstrom": 15.061, "positions_angstrom": {"Ge": [[13.049, 3.341, 14.142], [13.162, 12.786, 2.716], [12.004, 0.133, 4.763], [9.174, 9.267, 3.073], [6.794, 7.578, 11.574], [7.382, 4.16, 12.175], [1.377, 6.331, 12.091]], "S": [[14.299, 6.816, 12.59], [11.531, 13.902, 1.67], [11.915, 1.113, 6.79], [12.71, 13.068, 4.934], [9.454, 11.454, 3.221], [14.048, 4.337, 0.852], [9.87, 0.371, 4.194], [12.293, 7.395, 0.29], [7.586, 6.208, 13.17], [12.886, 10.736, 1.923], [14.725, 3.246, 12.514], [1.166, 5.5, 10.044], [5.399, 3.356, 12.82]], "Sb": [[5.561, 1.382, 14.377], [13.95, 4.601, 10.518], [3.007, 14.916, 8.322], [9.529, 1.663, 6.352], [10.69, 11.634, 0.998], [0.098, 14.336, 11.066], [12.287, 6.106, 2.482], [14.705, 6.725, 0.038], [0.944, 1.504, 4.337], [1.831, 5.754, 3.388]], "Te": [[0.626, 13.404, 2.28], [14.085, 8.926, 9.567], [2.917, 9.845, 0.949], [2.79, 13.037, 10.823], [2.527, 0.224, 13.457], [7.666, 5.63, 1.728], [12.582, 1.281, 11.335], [9.051, 8.519, 0.547], [8.115, 13.22, 14.407], [5.248, 13.287, 1.301], [3.044, 10.722, 9.295], [6.04, 9.842, 12.874], [1.335, 10.951, 3.4], [12.873, 9.64, 7.06], [14.735, 7.546, 3.266], [6.361, 9.385, 0.721], [3.197, 12.694, 14.674], [6.637, 14.758, 12.283], [11.01, 7.984, 4.342], [2.151, 2.194, 9.638], [4.922, 6.443, 10.197], [0.348, 14.52, 6.949], [12.23, 0.76, 14.149], [4.201, 3.853, 7.13], [11.473, 12.931, 13.073], [7.7, 12.736, 8.952], [5.876, 8.542, 7.819], [9.667, 3.977, 2.563], [10.37, 13.517, 8.506], [0.902, 11.374, 6.287], [9.972, 0.47, 10.592], [10.905, 4.825, 13.711], [13.942, 13.069, 8.852], [3.869, 1.449, 5.727], [10.621, 7.87, 11.812], [10.18, 3.4, 9.162], [5.661, 5.053, 5.008], [2.857, 8.469, 12.041], [9.874, 4.434, 5.335], [5.428, 1.26, 9.986], [9.301, 2.596, 13.081], [12.298, 9.987, 11.37], [7.399, 6.515, 6.638], [8.037, 1.425, 0.839], [3.232, 7.477, 5.212], [6.667, 8.859, 3.816], [0.598, 1.049, 0.216], [13.28, 1.665, 3.065], [2.09, 4.698, 14.037], [14.22, 12.485, 12.975], [0.815, 4.115, 5.626], [4.115, 13.515, 3.971], [6.982, 10.599, 6.015], [10.679, 6.128, 8.201], [14.554, 2.438, 8.73], [6.831, 13.991, 4.296], [8.591, 8.6, 9.986], [1.261, 8.529, 6.824], [10.495, 10.531, 7.778], [5.14, 4.074, 1.634], [2.393, 2.281, 2.003], [8.547, 11.168, 12.57], [1.146, 9.692, 13.907], [13.025, 4.209, 5.246], [6.759, 1.569, 3.362], [6.453, 14.882, 7.737], [7.54, 4.552, 9.571], [3.677, 11.721, 6.751], [13.238, 6.181, 7.298], [3.91, 6.289, 0.425]]}}, "run_times": ["melt and quench on a learned NEP in LAMMPS, and an anneal on PET-MAD-S 1.6, 6 runs (100 atoms): 1,022 to 1,285 s each on 4 vCPUs (AMD EPYC).", "r²SCAN+rVV10 relaxation in VASP, 6 runs (100 atoms): 943 to 3,146 s each on 16 vCPUs (AMD EPYC, Intel Xeon).", "a step, with no result, 4 runs: 152 to 11,640 s each on 16 vCPUs (AMD EPYC).", "r²SCAN+rVV10 elastic constants in VASP, 6 runs (100 atoms): 1,188 to 7,459 s each on 16 vCPUs (AMD EPYC, Intel Xeon).", "HSE06 levels in VASP, 4 runs (100 atoms): 218 to 266 s each on 16 vCPUs (AMD EPYC, Intel Xeon).", "r²SCAN optical spectrum in VASP, 4 runs (100 atoms): 670 to 1,357 s each on 16 vCPUs (AMD EPYC, Intel Xeon)."]}